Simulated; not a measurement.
{"formula": "Cu2MgSiSe3.583S0.417", "space_group": "Pmn2_1", "property": "random alloy", "of": {"alloy": "Cu2MgSi(Se1-xSx)4", "x": 0.104}, "method": {"name": "r²SCAN on a special quasirandom cell of 96 atoms, at 0 K and without the entropy of mixing; the gap is HSE06's without spin–orbit coupling, self-consistent on one k-point, plus what a dense mesh adds in the end members, and with degenerate band edges averaged", "program": "The DFT code, and icet 4.0 for the arrangement", "known_error": "In our tests on 80 compounds of Cu or Ag, HSE06 missed the measured gap by 0.35 eV on average, and was usually too narrow; in 15 alloys, mostly of tetrahedral semiconductors, its bowing was 0.2 eV off on average."}, "notes": ["A point with no name holds a band edge of an end member, and in the alloy may lie on a valley's slope.", "The distances are means over each shared site's 4 nearest atoms.", "S could take 3 kinds of site, and which it prefers wasn't sought.", "The formation energy is relative to fcc Cu, hcp Mg, diamond Si, trigonal Se and orthorhombic S₈.", "Coordinates of k are in the reciprocal axes of the conventional cell."], "values": {"band_gap_eV": 2.19, "band_gap_with_spin_orbit_eV": 2.18, "gap_type": "direct", "valence_top_at": "Γ", "conduction_bottom_at": "Γ", "gaps_to_the_conduction_edge_at_other_points_eV": {"near k = (0, 0, 0.39)": 2.55}, "bowing_at_this_x_eV": 0.16, "end_members_gaps_in_this_structure_eV": {"Cu2MgSiSe4": 2.1, "Cu2MgSiS4": 3.07}, "mixing_energy_meV_per_atom": 2.7, "interaction_parameter_eV_per_shared_site": 0.057, "formation_energy_eV_per_atom": -0.66, "density_g_per_cm3": 4.57, "volume_Å3_per_atom": 21.59, "volume_above_vegards_law_percent": 0.0, "mean_nearest_neighbour_distances_Å": {"Cu–Se": 2.42, "Cu–S": 2.29, "Mg–Se": 2.59, "Mg–S": 2.49, "Si–Se": 2.3, "Si–S": 2.16}}, "structure": {"cell": {"a": 7.909, "b": 6.742, "c": 6.479}, "sites": [["Cu", "4b", 0.2479, 0.1761, 0], ["Mg", "2a", 0, 0.3453, 0.4878], ["Si", "2a", 0, 0.6767, 0.9907], [{"Se": 0.896, "S": 0.104}, "2a", 0, 0.3534, 0.8865], [{"Se": 0.896, "S": 0.104}, "2a", 0, 0.6964, 0.3431], [{"Se": 0.896, "S": 0.104}, "4b", 0.231, 0.8406, 0.8675]], "relaxed_in": "r²SCAN", "starting_structure": "one between the relaxed Cu2MgSiSe4 and Cu2MgSiS4, both begun in the structure of Cu2MgSiSe4, which is a measured one from the Crystallography Open Database"}, "ground_state": {"method": "r²SCAN", "program": "dft", "energy_above_hull_meV_per_atom": 17}, "notes_on_the_results": {"notes": ["Among measured and predicted phases the hull is of Cu3SiSe4 (I-42m), Mg2SiSe4 (Pnma), Mg2SiS4 (Pnma) and Cu, and lies 14 meV per atom below the end members in this structure, from which the mixing energy is taken.", "The structure is the supercell's average, in Cu2MgSiSe4's symmetry, and the atoms lie up to 0.20 Å from its sites. A learned potential took the relaxation's first steps, and DFT finished it."]}, "run_times": {"this_property": ["r²SCAN single point, 2 runs (16 atoms): 31 s (120 k-points) and 72 s (36 k-points, spin-polarised) on 4 vCPUs.", "r²SCAN relaxation (16 atoms, 36 k-points, 5 steps): 42 s on 4 vCPUs (Intel Xeon 6975P-C).", "r²SCAN single point with band energies (16 atoms, 36 k-points, bands at 66 k-points): 22 s on 16 vCPUs (AMD EPYC).", "r²SCAN single point with band energies (16 atoms, 36 k-points, bands at 4 k-points): 26 s on 4 vCPUs (Intel Xeon 6975P-C).", "The learned potential PET-MAD, first guess at the structure, which DFT may not use (16 atoms): 21 s on 4 vCPUs (Intel Xeon).", "r²SCAN single point, 4 runs (16 atoms): from 31 s (36 k-points, spin-polarised) to 44 s (48 k-points) on 4 vCPUs (Intel Xeon), summing to 2.5 min.", "r²SCAN relaxation (16 atoms, 36 k-points, 5 steps): 23 s on 4 vCPUs (Intel Xeon).", "r²SCAN relaxation (96 atoms, 2×2×2 k-mesh, 4 steps): 7.5 min on 16 vCPUs (Intel Xeon).", "r²SCAN single point with band energies, 2 runs: 18 s (16 atoms, 36 k-points, bands at 72 k-points) and 67 s (96 atoms, 1 k-point, bands at 4 k-points) on 16 vCPUs (Intel Xeon).", "r²SCAN single point with band energies, 3 runs (16 atoms, bands at 4 k-points): from 13 s to 24 s (both of those: 6 k-points) on 4 vCPUs (Intel Xeon), summing to 55 s.", "The learned potential PET-MAD, relaxations of the shaken end members, with the choice of their supercell (96 atoms): 53 s on 4 vCPUs (AMD EPYC).", "HSE06 single point with band energies, 4 runs (16 atoms, bands at 4 k-points): from 31 s (6 k-points) to 82 s (54 k-points) on 16 vCPUs (Intel Xeon), summing to 3.5 min.", "icet and the learned potential PET-MAD, search for a special quasirandom structure, and its relaxation to start DFT from (96 atoms): 44 s on 4 vCPUs (Intel Xeon).", "r²SCAN+SOC single point with band energies, 2 runs (16 atoms, 6 k-points, bands at 4 k-points): 42 to 61 s each on 4 vCPUs (Intel Xeon).", "HSE06 single point with unfolded bands (96 atoms, 1 k-point, bands at 4 k-points): 52 min on 32 vCPUs (Intel Xeon).", "Together these used 32 vCPU-hours.", "Its runs, timed or not, include those on its pure end members."]}}